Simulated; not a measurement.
{"formula": "Pb5SeS4", "space_group": "C2/m", "property": "orbital make-up of the electronic states", "method": {"name": "r²SCAN+rVV10, with Löwdin's projections of the states", "program": "our DFT code", "known_error": "In our tests on 61 crystals, our DFT code and VASP agreed within 0.05 eV on a centre and 1 point on a share nine times in ten, but another choice of orbitals often changes a share by 10 to 60% of itself, and typically moves a centre by 0.1 eV, or by 0.3 for an early metal's d and 0.7 for a metal's p."}, "notes": ["Our DFT code projects the states on free atoms' orbitals, made orthogonal by Löwdin's method, and our own script averages over energy, so counts and shares are approximate.", "A shell's centre is the mean energy of the middle 80% of its filled states, over all its element's atoms, and its marks are the means around their 10% and 90% points. Its count includes its share of the bonds, so a formally empty shell has one too.", "Energies are from the valence-band top, and states are counted down to −17 eV. A shell may have gaps between its marks, so its centre is a mean and needn't be a level. Weight in a distant band can pull a mark far out, and the centre too.", "The shares of the highest filled and the lowest empty state are means over any states that are degenerate with them. Those within 0.3 eV can differ, since a flatter band nearby can outweigh that state.", "The rest of the states lies in shells that aren't named, such as most elements' outer s, or in no orbital, as between the atoms.", "These states are calculated without spin–orbit coupling, which would split Pb 6p and Se 4p, and could mix or swap the make-up of the band edges.", "The remaining notes are on the crystal's structure and ground state.", "The ground state's two gaps alone don't show whether spin–orbit coupling has inverted the bands.", "Without spin–orbit coupling, the gap in r²SCAN+rVV10 of a compound of Pb, Bi or Po can be far wider than the real one, as it is in PbTe and Bi₂Te₃.", "With spin–orbit coupling a gap in r²SCAN+rVV10 is usually too narrow, unless the bands are inverted, so it needn't be nearer the real one than the gap without."], "values": {"filled_shells": {"Pb 6s": {"electrons_per_atom": 1.9, "centre_eV": -7.48, "lower_mark_eV": -9.8, "upper_mark_eV": -1.6}, "Pb 6p": {"electrons_per_atom": 1.5, "centre_eV": null, "lower_mark_eV": null, "upper_mark_eV": -1.8}, "Se 4p": {"electrons_per_atom": 4.6, "centre_eV": -2.56, "lower_mark_eV": -5.9, "upper_mark_eV": -1.0}, "S 3p": {"electrons_per_atom": 4.7, "centre_eV": -2.74, "lower_mark_eV": -5.7, "upper_mark_eV": -1.1}}, "shares_within_0.3_eV_of_the_valence_band_top_percent": {"S 3p": 50, "Pb 6s": 25, "Se 4p": 14, "Pb 6p": 8, "the rest": 3}, "shares_within_0.3_eV_of_the_conduction_band_bottom_percent": {"Pb 6p": 70, "S 3p": 5, "Pb 6s": 1, "Se 4p": 1, "the rest": 23}, "shares_of_the_highest_filled_state_percent": {"S 3p": 54, "Pb 6s": 28, "Se 4p": 16, "the rest": 2}, "shares_of_the_lowest_empty_state_percent": {"Pb 6p": 74, "the rest": 26}}, "structure": {"cell": {"a": 14.025, "b": 4.229, "c": 10.361, "beta": 119.49}, "sites": [["Pb", "2a", 0, 0, 0], ["Pb", "4i", 0.2021, 0, 0.8051], ["Pb", "4i", 0.3967, 0, 0.6044], ["Se", "2c", 0, 0, 0.5], ["S", "4i", 0.2016, 0, 0.2967], ["S", "4i", 0.4027, 0, 0.1023]], "relaxed_in": "r²SCAN+rVV10", "starting_structure": "a calculated one from the Alexandria database"}, "ground_state": {"method": "r²SCAN+rVV10", "program": "our DFT code", "energy_above_hull_meV_per_atom": 3, "magnetic_order": "none"}, "notes_on_the_results": {"notes": ["Part of Pb 6p lies far down, among the s bands, which pull its lower mark down to −12.9 eV, and can pull its centre too, which comes out at −4.51 eV, so neither is given as a value."]}, "run_times": {"this_property": ["Our DFT code, r²SCAN+rVV10 single point with density of states (10 atoms, 8×8×8 k-mesh, 14×14×14 k-mesh for the density of states): 2.1 min on 16 vCPUs (Intel Xeon)."]}}